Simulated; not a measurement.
{"formula": "Ca5Ga2Al", "space_group": "I4/mcm", "property": "magnetic ground state among collinear orders", "method": {"name": "r²SCAN", "program": "dft", "known_error": "On metals with no moment on V to Ni or in an f shell in our tests, it told rightly whether a magnet has a net moment or is an antiferromagnet in 4 of 7, gave moments to 7 of 18 that have no magnetic order, and made weak magnets' moments several times too large. Its competing phases and elements may have used any of our builds. Put on one zero, their energies agreed within 0.13 meV per atom in nine of ten, but about one magnetic run in fifty ended in another state."}, "notes": ["The moments are spins alone, and a site's is that within a sphere whose radius is about 0.4 of its atom's shortest bond.", "The polarisation is averaged over about 0.1 eV."], "caution": "Some of these results are doubtful; see the notes after them.", "values": {"magnetic_order": "ferromagnetic", "kind_of_order_is_decided_in_this_method": false, "net_moment_μB_per_formula_unit": 0.12, "magnetisation_T": 0.006, "site_moments_μB": {"Al": -0.05}, "spin_polarisation_at_fermi_level_percent": 9, "list_of_orders": [{"order": "parallel spins", "energy_meV_per_magnetic_atom": 0}, {"order": "no moments", "energy_meV_per_magnetic_atom": 3.2}]}, "structure": {"cell": {"a": 8.008, "c": 14.913}, "sites": [["Ca", "4c", 0, 0, 0], ["Ca", "16l", 0.1789, 0.6789, 0.1416], ["Ga", "8h", 0.3916, 0.8916, 0], ["Al", "4a", 0, 0, 0.25]], "relaxed_in": "r²SCAN", "starting_structure": "a calculated one from the Alexandria database"}, "ground_state": {"method": "r²SCAN", "program": "dft", "energy_above_hull_meV_per_atom": 14}, "notes_on_the_results": {"notes": ["By their coarse meshes of k-points, the list's energies can be several meV off.", "The magnetic order is undecided, since the lowest states are too close to rank with confidence. The values are for one of them. DFT often gives a metal weak moments that the real one lacks, so this one's may not be real.", "This is the lowest state found from seven collinear starts. The list's distances and energies, per Al, are from rougher runs with fewer k-points, on the structure relaxed from parallel spins. With the full k-points, and relaxed only where that promised a gain, the best other state lies 1.6 meV per Al higher."]}}